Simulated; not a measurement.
{"formula": "Ag2Cu3Cl8", "space_group": "C2/m", "property": "electric field gradients and quadrupole couplings", "method": {"name": "r²SCAN+U (U = 3 eV on Cu)", "program": "dft", "known_error": "In our tests on 74 crystals, none a known magnet or with a U, 83 quadrupole couplings lay typically 10% from the measured ones, but small ones can be far off, and in four salts with nearly degenerate d orbitals Fe's Mössbauer splittings were mostly 1.6 to 3 times too large."}, "notes": ["The gradients are for atoms at rest. Vzz is the tensor's principal value of largest size. A coupling is the size of eQVzz/h, for the isotope's tabulated quadrupole moment Q (Stone, IAEA, INDC(NDS)-0833, 2021). A site's number counts its element's sites in the structure's order.", "The gradients are those of the magnetic state, whose order, uneven filling of the orbitals or slight distortion can give a site a gradient or an asymmetry that the structure's symmetry forbids. Where it makes a site's atoms differ, the largest is given. An NQR line leaves out the hyperfine field of that order, which would split it.", "The remaining notes are on the crystal's structure and ground state.", "In our tests on five chlorides and bromides, the gap in r²SCAN with a U was up to 1.5 eV too narrow.", "r²SCAN+U can choose the wrong magnetic order, or give one to a crystal that really has none.", "Where Cu is beyond divalent, the gap and the moments can be false: r²SCAN with a U gave both to LaCuO₃, whose films are paramagnetic metals (Wang et al., arXiv:2504.07369, 2025)."], "caution": "Some of these results are doubtful; see the notes after them.", "structure": {"cell": {"a": 12.454, "b": 6.788, "c": 6.913, "beta": 94.12}, "sites": [["Ag", "4i", 0.2838, 0, 0.8929], ["Cu", "2a", 0, 0, 0], ["Cu", "4h", 0, 0.2468, 0.5], ["Cl", "4i", 0.1087, 0, 0.3946], ["Cl", "4i", 0.3873, 0, 0.58], ["Cl", "8j", 0.1096, 0.2368, 0.8803]], "relaxed_in": "r²SCAN+U (U = 3 eV on Cu)", "starting_structure": "a calculated one from the Alexandria database"}, "values": {"sites": {"Ag": {"Vzz_1e21_V_per_m2": 4.87, "asymmetry": 0.84}, "Cu1": {"Vzz_1e21_V_per_m2": -11.2, "asymmetry": 0.01, "Vzz_axis": "at 90° to its shortest bond (to Cl)", "isotope": "63Cu", "quadrupole_coupling_size_MHz": 59.5, "highest_NQR_line_MHz": 29.7}, "Cu2": {"Vzz_1e21_V_per_m2": -14.8, "asymmetry": 0.07, "Vzz_axis": "at 88° to its shortest bond (to Cl)", "isotope": "63Cu", "quadrupole_coupling_size_MHz": 78.7, "highest_NQR_line_MHz": 39.4}, "Cl1": {"Vzz_1e21_V_per_m2": -11.7, "asymmetry": 0.36, "isotope": "35Cl", "quadrupole_coupling_size_MHz": 23.2, "highest_NQR_line_MHz": 11.8}, "Cl2": {"Vzz_1e21_V_per_m2": -13.7, "asymmetry": 0.13, "isotope": "35Cl", "quadrupole_coupling_size_MHz": 27.2, "highest_NQR_line_MHz": 13.6}, "Cl3": {"Vzz_1e21_V_per_m2": 9.96, "asymmetry": 0.43, "isotope": "35Cl", "quadrupole_coupling_size_MHz": 19.7, "highest_NQR_line_MHz": 10.1}}}, "ground_state": {"method": "r²SCAN+U", "program": "dft", "energy_above_hull_meV_per_atom": 27, "magnetic_order": "antiferromagnetic"}, "notes_on_the_results": {"notes": ["By Löwdin's projections, Cu1's d orbitals hold 9.45 electrons, and dxy + dx²−y² − (dxz + dyz)/2 − dz² is −0.50, with z along the axis of Vzz; Cu2's d orbitals hold 9.43 electrons, and dxy + dx²−y² − (dxz + dyz)/2 − dz² is −0.53, with z along the axis of Vzz. These counts move charge from anions to cations, so they compare only between sites with like neighbours, and to about 0.03 electron. A positive imbalance makes Vzz more positive, but uneven p orbitals, which aren't counted, often outweigh it.", "Where the asymmetry is near 1, Vzz's sign and axis say little.", "The remaining notes are on the crystal's structure and ground state.", "The electrons with a U may settle in several states, and this is the lowest that a search found in this cell."]}, "run_times": {"this_property": ["r²SCAN+U single point with electric field gradients (26 atoms, 192 k-points, spin-polarised): 3.7 min on 16 vCPUs (Intel Xeon).", "r²SCAN+U single point (26 atoms, 192 k-points, spin-polarised): 4.8 min on 16 vCPUs (Intel Xeon).", "Together these used 2.3 vCPU-hours."]}}